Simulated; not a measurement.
{"formula": "La12Co5Au", "space_group": "C2/m", "property": "relaxed structure and formation energy", "method": {"name": "r²SCAN", "program": "dft", "known_error": "On alloys and other crystals with few anions or none in our tests, it missed measured formation enthalpies by 0.05 eV per atom and volumes by 1.5% on average. Its competing phases and elements may have used any of our builds. Put on one zero, their energies agreed within 0.13 meV per atom in nine of ten, but about one magnetic run in fifty ended in another state."}, "notes": ["DFT took every step of the relaxation. No distortion of lower symmetry was looked for, except any that an order of spins or orbitals brings, so the crystal may be unstable against one.", "The values with spin–orbit coupling rest on a further run, with no atom moved. All the others leave it out.", "The hull is built from a list of measured and predicted phases of these elements, in the same method. Most of those were relaxed by a learned potential and then loosely by DFT, which in a few left the potential's cell as it was.", "In our tests the cohesive energies of 22 transition metals missed by 0.4 eV per atom on average, and a compound carries its elements' errors in proportion.", "The states at the Fermi level are averaged over about 0.1 eV.", "A label such as La1 counts that element's sites, in the structure's order.", "The formation energy is relative to double hcp La, ferromagnetic fcc Co (lower in r²SCAN than its usual form) and fcc Au.", "Our list of phases has no other structure of this formula, so none was compared.", "r²SCAN puts the magnetic metals Cr, Fe and Co too low in energy beside many of their compounds, so one that has been made can seem unstable, most of all where that element is among its competing phases. In our tests, the formation energies of CoSb, Co₂P, Zr₂Co, HfCo₂, FeGe, FeSi and Cr₃Si lay about 0.1 to 0.2 eV per atom above measured ones, but those of Pt's alloys with Cr or Fe (CrPt₃, FePt, FePt₃ and Fe₃Pt) lay about as far below."], "caution": "Some of these results are doubtful; see the notes after them.", "values": {"formation_energy_eV_per_atom": -0.056, "energy_above_hull_meV_per_atom": 98, "cohesive_energy_eV_per_atom": 4.18, "band_gap_eV": 0.0, "states_at_fermi_level_per_eV_per_atom": 0.67, "unenhanced_sommerfeld_coefficient_mJ_per_K2_per_mol_of_atoms": 1.57, "density_g_per_cm3": 7.04, "volume_Å3_per_atom": 28.29, "magnetic_order": "none", "formation_energy_with_spin_orbit_eV_per_atom": -0.06, "band_gap_with_spin_orbit_eV": 0.0, "states_at_fermi_level_with_spin_orbit_per_eV_per_atom": 0.67, "dimensions_of_bonding": 3, "is_polar": false, "nearest_neighbours_Å": {"La–Co": 2.46, "La–Au": 2.88}, "neighbours": {"La1": "1 Au at 2.88 Å, 3 Co (2 at 3.03 and 1 at 3.70 Å) and 9 La (3 at 3.39 to 3.44 and 6 at 3.93 to 4.14 Å)", "La2": "3 Co (1 at 2.48 and 2 at 3.06 Å) and 5 La (1 at 3.51 and 4 at 3.59 Å)", "La3": "3 Co (1 at 2.46, 1 at 3.07 and 1 at 3.08 Å) and 6 La at 3.39 to 3.91 Å [1 more Co at 3.82 Å]", "La4": "2 Co at 2.46 and 3.06 Å, 1 Au at 3.18 Å and 7 La at 3.46 to 4.02 Å [1 more Co at 4.01 Å]", "Co1": "8 La (2 at 2.48, 4 at 3.08 and 2 at 3.70 Å, the nearest two 180° apart)", "Co2 and Co3": "6 La (2 at 2.46 and 4 at 3.03 to 3.07 Å, the nearest two 175 to 179° apart)", "Au": "6 La (2 at 2.88 and 4 at 3.18 Å)"}, "lowest_mixture_of_other_formulas": [{"formula": "La4Co", "space_group": "I4_1/amd", "share_of_atoms": 0.463, "formation_energy_eV_per_atom": -0.05, "structure_is_from": "Alexandria"}, {"formula": "LaCo", "space_group": "P6_3/mmc", "share_of_atoms": 0.37, "formation_energy_eV_per_atom": -0.07, "structure_is_from": "our own calculations"}, {"formula": "La2Au", "space_group": "Pnma", "share_of_atoms": 0.167, "formation_energy_eV_per_atom": -0.632, "structure_is_from": "the Materials Project"}], "energy_above_that_mixture_meV_per_atom": 98}, "structure": {"cell": {"a": 6.884, "b": 15.092, "c": 9.828, "beta": 94.17}, "sites": [["La", "4i", 0.1525, 0, 0.6466], ["La", "4i", 0.328, 0, 0.1231], ["La", "8j", 0.1754, 0.1672, 0.8783], ["La", "8j", 0.2066, 0.3276, 0.6287], ["Co", "2a", 0, 0, 0], ["Co", "4g", 0, 0.334, 0], ["Co", "4h", 0, 0.1654, 0.5], ["Au", "2d", 0, 0.5, 0.5]], "relaxed_in": "r²SCAN", "before_relaxation": {"source": "a calculated one from the Alexandria database", "space_group": "C2/m", "cell": {"a": 6.956, "b": 12.674, "c": 12.944, "beta": 90.66}, "sites": [["La", "4i", 0.1293, 0, 0.6224], ["La", "4i", 0.3402, 0, 0.1152], ["La", "8j", 0.162, 0.1658, 0.8893], ["La", "8j", 0.1727, 0.3171, 0.6195], ["Co", "2a", 0, 0, 0], ["Co", "4g", 0, 0.3344, 0], ["Co", "4h", 0, 0.1646, 0.5], ["Au", "2d", 0, 0.5, 0.5]]}}, "notes_on_the_results": {"notes": ["The crystal's relaxation moved far from the starting structure.", "Started from a learned potential's guess instead, DFT relaxes the crystal into another form, which isn't clearly lower.", "No lower state came from starting with parallel spins."]}, "run_times": {"relaxation_and_ground_state": ["The learned potential PET-OMat, first guess at the structure, which DFT may not use (18 atoms): 14 s on 4 vCPUs (AMD EPYC).", "r²SCAN single point, 2 runs (18 atoms, spin-polarised): 2.3 min (24 k-points) and 2.6 min (16 k-points) on 4 vCPUs (Intel Xeon).", "r²SCAN single point, 17 runs (18 atoms): from 13 s (108 k-points, light settings) to 5.9 min (108 k-points, spin-polarised, light settings) on 16 vCPUs, summing to 31 min.", "r²SCAN relaxation, 5 runs (18 atoms): from 8 s (45 k-points, 3 steps) to 29 min (75 k-points, spin-polarised, 14 steps) on 16 vCPUs, summing to 38 min.", "r²SCAN single point with band energies (18 atoms, 96 k-points, bands at 158 k-points): 87 s on 16 vCPUs (Intel Xeon).", "r²SCAN single point with density of states (18 atoms, 45 k-points, 360-point k-mesh for the density of states): 54 s on 16 vCPUs (Intel Xeon).", "r²SCAN+SOC single point with density of states (18 atoms, 45 k-points, 360-point k-mesh for the density of states): 3.1 min on 16 vCPUs (Intel Xeon).", "Together these used 20 vCPU-hours."]}}